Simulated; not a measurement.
{"formula": "Y6ZrS8", "space_group": "Fm-3m", "property": "relaxed structure and formation energy", "method": {"name": "r²SCAN", "program": "dft", "known_error": "On compounds other than oxides and halides in our tests, it missed measured formation enthalpies by 0.06 eV per atom and volumes by 1.6% on average. Its competing phases and elements may have used any of our builds. Put on one zero, their energies agreed within 0.13 meV per atom in nine of ten, but about one magnetic run in fifty ended in another state."}, "notes": ["A learned potential took the relaxation's first steps, and DFT finished it. No distortion of lower symmetry was looked for, except any that an order of spins or orbitals brings, so the crystal may be unstable against one.", "The hull is built from a list of measured and predicted phases of these elements, in the same method. Most of those were relaxed by a learned potential and then loosely by DFT, which in a few left the potential's cell as it was.", "In our tests the cohesive energies of 22 transition metals missed by 0.4 eV per atom on average, and a compound carries its elements' errors in proportion.", "The states at the Fermi level are averaged over about 0.1 eV.", "A label such as S1 counts that element's sites, in the structure's order.", "The formation energy is relative to hcp Y (ferromagnetic in r²SCAN, unlike the real metal; the moments lower that metal by about 40 meV per Y atom), ω-Zr (lower in r²SCAN than its usual form) and orthorhombic S₈.", "Our list of phases has no other structure of this formula, so none was compared."], "caution": "Some of these results are doubtful; see the notes after them.", "structure": {"cell": {"a": 10.96}, "sites": [["Y", "24d", 0, 0.25, 0.25], ["Zr", "4a", 0, 0, 0], ["S", "8c", 0.25, 0.25, 0.25], ["S", "24e", 0.2453, 0, 0]], "relaxed_in": "r²SCAN", "before_relaxation": {"source": "a calculated one from the Alexandria database", "space_group": "Fm-3m", "cell": {"a": 10.989}, "sites": [["Y", "24d", 0, 0.25, 0.25], ["Zr", "4a", 0, 0, 0], ["S", "8c", 0.25, 0.25, 0.25], ["S", "24e", 0.2462, 0, 0]]}}, "values": {"formation_energy_eV_per_atom": -2.249, "energy_above_hull_meV_per_atom": 40, "cohesive_energy_eV_per_atom": 5.85, "band_gap_eV": 0.0, "states_at_fermi_level_per_eV_per_atom": 0.43, "unenhanced_sommerfeld_coefficient_mJ_per_K2_per_mol_of_atoms": 1.02, "density_g_per_cm3": 4.45, "volume_Å3_per_atom": 21.94, "magnetic_order": "antiferromagnetic", "kind_of_order_is_decided_in_this_method": true, "net_moment_μB_per_formula_unit": 0.0, "dimensions_of_bonding": 3, "is_polar": false, "nearest_neighbours_Å": {"Zr–S": 2.69, "Y–S": 2.74}, "neighbours": {"Y": "6 S at 2.74 Å [YS₆ octahedron]", "Zr": "6 S at 2.69 Å [ZrS₆ octahedron]", "S1": "6 Y at 2.74 Å", "S2": "1 Zr at 2.69 Å and 4 Y at 2.74 Å"}, "shortest_distances_of_other_pairs_Å": {"Y–Y": 3.87, "Y–Zr": 3.87}, "lowest_mixture_of_other_formulas": [{"formula": "Y7S8", "space_group": "Fm-3m", "share_of_atoms": 0.5, "formation_energy_eV_per_atom": -2.345, "structure_is_by_analogy": true}, {"formula": "Y5S6", "space_group": "C2/m", "share_of_atoms": 0.367, "formation_energy_eV_per_atom": -2.368, "structure_is_from": "Alexandria"}, {"formula": "ZrS", "space_group": "P-6m2", "share_of_atoms": 0.133, "formation_energy_eV_per_atom": -1.859, "structure_is_by_analogy": true}], "energy_above_that_mixture_meV_per_atom": 40}, "notes_on_the_results": {"notes": ["Through its 6 S, Y shares edges with 8 Y and 2 Zr, and corners with 6 Y (Y–S–Y 178 to 180°). Through its 6 S, Zr shares edges with 12 Y.", "DFT often gives a metal weak moments that the real one lacks, so this one's may not be real."]}, "run_times": {"relaxation_and_ground_state": ["The learned potential PET-MAD, first guess at the structure, which DFT may not use (15 atoms): 11 s on 4 vCPUs (Intel Xeon).", "r²SCAN single point, 12 runs (15 atoms): from 11 s (5×5×5 k-mesh, light settings) to 66 s (4×4×4 k-mesh, spin-polarised, light settings) on 4 vCPUs, summing to 4.4 min.", "r²SCAN single point, 11 runs (spin-polarised): from 8 s (15 atoms, 7×7×7 k-mesh) to 53 s (30 atoms, 216 k-points) on 16 vCPUs (AMD EPYC), summing to 3.5 min.", "r²SCAN relaxation, 8 runs: from 7 s (15 atoms, 5×5×5 k-mesh, 3 steps) to 76 s (30 atoms, 150 k-points, spin-polarised, 4 steps) on 16 vCPUs (AMD EPYC), summing to 4.7 min.", "r²SCAN single point with band energies (30 atoms, 216 k-points, bands at 61 k-points, spin-polarised): 66 s on 16 vCPUs (AMD EPYC).", "Together these used 2.8 vCPU-hours."]}}